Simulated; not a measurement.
{"formula": "Sc3AgAu", "space_group": "Cmcm", "property": "relaxed structure and formation energy", "method": {"name": "r²SCAN", "program": "our DFT code", "known_error": "On alloys and other crystals with few anions or none in our tests, it missed measured formation enthalpies by 0.05 eV per atom and volumes by 1.5% on average. Its competing phases and elements may have used any of our builds. Put on one zero, their energies agreed within 0.13 meV per atom in nine of ten, but about one magnetic run in fifty ended in another state."}, "notes": ["A learned potential took the relaxation's first steps, and DFT finished it. No distortion of lower symmetry was looked for, except any that an order of spins or orbitals brings, so the crystal may be unstable against one.", "The values with spin–orbit coupling rest on a further run, with no atom moved and the spins started along c. All the others leave it out. In our tests on six compounds, our DFT code and VASP differed by 0.01 eV per atom on average in the coupling's effect on the formation energy.", "The hull is built from a list of measured and predicted phases of these elements, in the same method. Most of those were relaxed by a learned potential and then loosely by DFT, which in a few left the potential's cell as it was.", "In our tests the cohesive energies of 22 transition metals missed by 0.4 eV per atom on average, and a compound carries its elements' errors in proportion.", "The states at the Fermi level are averaged over about 0.1 eV.", "A label such as Sc1 counts that element's sites, in the structure's order.", "The formation energy is relative to hcp Sc (ferromagnetic in r²SCAN, unlike the real metal; the moments lower that metal by about 40 meV per Sc atom), fcc Ag and fcc Au.", "Our list of phases has no other structure of this formula, so none was compared.", "r²SCAN can give a metal moments that are too large, or that the real one lacks, and can choose the wrong order."], "structure": {"cell": {"a": 4.774, "b": 18.134, "c": 4.775}, "sites": [["Sc", "4c", 0, 0.0615, 0.25], ["Sc", "4c", 0, 0.25, 0.25], ["Sc", "4c", 0, 0.4388, 0.25], ["Ag", "4c", 0, 0.6515, 0.25], ["Au", "4c", 0, 0.8445, 0.25]], "relaxed_in": "r²SCAN", "before_relaxation": {"source": "a calculated one from the Alexandria database", "space_group": "Cmcm", "cell": {"a": 4.775, "b": 18.407, "c": 4.77}, "sites": [["Sc", "4c", 0, 0.0611, 0.25], ["Sc", "4c", 0, 0.2499, 0.25], ["Sc", "4c", 0, 0.4393, 0.25], ["Ag", "4c", 0, 0.6535, 0.25], ["Au", "4c", 0, 0.8433, 0.25]]}}, "values": {"formation_energy_eV_per_atom": -0.455, "energy_above_hull_meV_per_atom": 80, "cohesive_energy_eV_per_atom": 4.13, "band_gap_eV": 0.0, "states_at_fermi_level_per_eV_per_atom": 0.73, "unenhanced_sommerfeld_coefficient_mJ_per_K2_per_mol_of_atoms": 1.72, "density_g_per_cm3": 7.06, "volume_Å3_per_atom": 20.67, "magnetic_order": "antiferromagnetic", "kind_of_order_is_decided_in_this_method": true, "net_moment_μB_per_formula_unit": 0.0, "formation_energy_with_spin_orbit_eV_per_atom": -0.473, "band_gap_with_spin_orbit_eV": 0.0, "states_at_fermi_level_with_spin_orbit_per_eV_per_atom": 0.72, "dimensions_of_bonding": 3, "is_polar": false, "nearest_neighbours_Å": {"Sc–Ag": 2.89, "Sc–Au": 2.93}, "neighbours": {"Sc1": "2 Ag at 2.89 Å, 2 Au at 2.93 Å and 9 Sc at 3.26 to 3.42 Å", "Sc2": "4 Au at 2.94 Å, 4 Ag at 2.98 Å and 6 Sc (4 at 3.38 and 2 at 3.42 Å)", "Sc3": "2 Ag at 2.90 Å, 2 Au at 2.94 Å and 9 Sc (4 at 3.26, 4 at 3.38 and 1 at 3.42 Å)", "Ag": "8 Sc (2 at 2.89, 2 at 2.90 and 4 at 2.98 Å) and 4 Au at 3.38 Å", "Au": "8 Sc (2 at 2.93 and 6 at 2.94 Å) and 4 Ag at 3.38 Å"}, "lowest_mixture_of_other_formulas": [{"formula": "Sc2Au", "space_group": "Pnma", "share_of_atoms": 0.6, "formation_energy_eV_per_atom": -0.715, "structure_is_from": "the Materials Project"}, {"formula": "ScAg", "space_group": "Pm-3m", "share_of_atoms": 0.4, "formation_energy_eV_per_atom": -0.266, "structure_is_from": "the Materials Project"}], "energy_above_that_mixture_meV_per_atom": 80}, "run_times": {"relaxation_and_ground_state": ["The learned potential PET-MAD, first guess at the structure, which DFT may not use (10 atoms): 18 s on 4 vCPUs (AMD EPYC).", "Our DFT code, r²SCAN single point, 6 runs (10 atoms): from 8 s (160 k-points, light settings) to 33 s (160 k-points, spin-polarised, light settings) on 4 vCPUs, summing to 2.0 min.", "Our DFT code, r²SCAN single point, 14 runs (spin-polarised): from 16 s (20 atoms, 80 k-points, light settings) to 71 s (20 atoms, 280 k-points) on 16 vCPUs, summing to 7.0 min.", "Our DFT code, r²SCAN relaxation (10 atoms, 196 k-points, spin-polarised, 5 steps): 15 s on 16 vCPUs (AMD EPYC).", "Our DFT code, r²SCAN single point, 3 runs (10 atoms, 160 k-points, spin-polarised, light settings): 2.5 to 3.0 min each on 4 vCPUs, summing to 8.1 min.", "Our DFT code, r²SCAN single point, 4 runs (20 atoms, 80 k-points, spin-polarised, light settings): 48 to 72 s each on 16 vCPUs, summing to 4.0 min.", "Our DFT code, r²SCAN single point with band energies (20 atoms, 280 k-points, bands at 138 k-points, spin-polarised): 51 s on 16 vCPUs (AMD EPYC).", "Our DFT code, r²SCAN single point with density of states (20 atoms, 50 k-points, 400-point k-mesh for the density of states, spin-polarised): 35 s on 16 vCPUs (Intel Xeon).", "Our DFT code, r²SCAN+SOC single point with density of states (20 atoms, 50 k-points, 400-point k-mesh for the density of states): 2.2 min on 16 vCPUs (AMD EPYC).", "Together these used 4.7 vCPU-hours."]}}